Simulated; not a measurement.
{"step": "Al(N(CH3)3)* → Al* + N(CH3)3*", "face": "γ-TiAl(110)", "about": "Part of a network of reactions for the thermal atomic layer deposition of TiAl on itself. The slab was cut from the crystal at rev-vdW-DF2's lattice (a = 2.808, c = 4.064 Å), and is 8.4 Å thick, with its lowest 57% of atoms held and Al outermost. Its indices are those of the usual four-atom cell, whose a is √2 times that one. In rev-vdW-DF2 it had the lowest surface energy, by only 1 to 3%, of 8 endings of 5 low-index faces that aren't polar, each in its smallest cell, at chemical potentials midway between those of the film's equilibria with its two neighbouring solids. In rev-vdW-DF2's tests of this slab with Cl, CO and an adatom, a finer k-mesh than the energies' moved an energy of adsorption by up to 0.02 eV (1.3%), a wider cell (where the site was the same) by 0.02 eV (1.4%), and more held layers by 0.09 eV (6.0%), where the percentages are of those energies' mean size. The film is taken to be this form of the crystal, though it may grow in another, or be amorphous. The clean slab has no moment in rev-vdW-DF2, but r²SCAN+rVV10 has a magnetic state that is 5 meV an atom lower, which isn't used.", "method": "Plane-wave PAW DFT in our DFT code. rev-vdW-DF2 made the structures and vibrations, from starts that learned potentials proposed, and r²SCAN+rVV10, optB88-vdW and RPBE are single points on those structures. optB88-vdW is close kin to rev-vdW-DF2, so their agreement shows little, and RPBE has no dispersion, so it binds large fragments too weakly. A star marks what is adsorbed. Each fragment is alone in its cell on a clean face, where a film that grows is crowded and rough. Energies are electronic, with no zero-point energy unless they say so. The slab is Al48Ti36, with its lowest 48 atoms held, in a cell of 1.37 nm² by 27.5 Å, with a dipole correction. Its k-mesh is 2×2 shifted for structures and 3×3 for energies, which are extrapolated from a Gaussian smearing of 0.2 eV. Each energy had a search for lower electronic states. rev-vdW-DF2's also tested for a magnet, and the other methods have spin only where it found one. Wavenumbers are with the slab held still, so by the reduced mass the stretch of a bond to one of its atoms is too low, by up to about half where that atom is much the lighter. Reactants and products are each at their lowest found, and apart, from runs that aren't among those timed here. Atoms count as bonded within 1.22 times the sum of their covalent radii plus 0.1 Å, and hollows of different stacking aren't told apart.", "search": "The learned potential PET-MAD began 18 scans and 40 guesses with the bonds half made, and refined the lowest, which it also tried at 24 other places. Another learned potential climbed from 32 copies of the lowest tops. DFT tried 3 of the lowest paths, and a lower one may exist. Moves between sites and conformers are taken to be faster than the step. One calculator jumped between all these structures, which is the likely cause of any warning on its trajectory's energy.", "known_errors": ["Against 15 barriers of small molecules on Ru, Rh, Ir and NiAl, derived from measurements (three are those of functionals that match molecular beams, one of them RPBE), the mean absolute error was 0.41 eV (46% of the mean size) in rev-vdW-DF2, 0.50 (55%) in r²SCAN+rVV10, 0.35 (39%) in optB88-vdW and 0.16 (18%) in RPBE. On average rev-vdW-DF2 put the 7 from the gas 0.56 eV (77%) too low, the 5 splittings on the surface 0.29 eV (31%) too low and the 3 recombinations 0.28 eV (22%) too high. In rev-vdW-DF2, 29 differences between them of over 0.2 eV (0.87 on average) were 58% off, and 86% had the right sign. So rev-vdW-DF2 missed our pass mark (0.2 eV and 25%, with differences under 50% off and 85% right in sign). RPBE met it. Trends between faces are barely tested. No measured case had a halogen, a precursor or a large ligand, or was on Mo or a silicide.", "In all 26 whole reactions that were checked against tabulated enthalpies (of metal halides, carbonyls and RuO₄), all four methods put the way from the gaseous precursor to the film too far uphill, by a mean 1.6 to 1.9 eV a molecule (47% to 57% of the mean size). Their spread doesn't show this error, and how it's shared among the steps is unknown.", "A random 162 steps were searched again on PET-MAD alone, about three times as hard and from another seed. In rev-vdW-DF2 its top was over 0.1 eV lower (about 14% of a typical barrier) in 24, and that much higher in 11. Only 10 of the lower ones were converged saddles that lead to the products, and those were at most 0.5 eV lower.", "As a test of the program alone, VASP made r²SCAN+rVV10 single points on the same structures for 1099 steps of smaller fragments without spin. Its barriers differed from our DFT code's by a mean 0.004 eV (0.6% of their mean size), and by at most 0.03."], "outcome": "The top is a saddle that was converged on DFT's forces, with a negative curvature along its mode. DFT relaxations from its two sides gave the structures before and after it. Those could stop at 0.05 eV/Å, so either may be a shelf and no true minimum.", "top_above_the_reactants_eV": {"rev-vdW-DF2": 0.86, "r²SCAN+rVV10": 1.07, "optB88-vdW": 0.83, "RPBE": 0.67, "range": "0.40 eV, 47% of their mean size (0.24 eV without RPBE)"}, "reaction_energy_eV": {"rev-vdW-DF2": 0.25, "r²SCAN+rVV10": 0.38, "optB88-vdW": 0.23, "RPBE": 0.31, "range": "0.15 eV, 51% of their mean size (0.15 eV without RPBE)", "signs": "agree"}, "rates": {"about": "By transition-state theory, at kT/h over the highest in free energy of the top and the two sides, with no tunnelling, diffusion or count of equivalent paths. Where two fragments meet, a constant is per site, and is to be multiplied by both coverages. The adsorbate's atoms vibrate harmonically on a rigid slab, with imaginary modes and those under 50 cm⁻¹ raised to that, which understates the entropy of what is loosely bound.", "°C": [200, 300, 400], "forward": {"rev-vdW-DF2_zero_point_change_to_the_top_eV": -0.06, "rev-vdW-DF2_prefactor_over_the_top_at_300_°C_per_s": "1.6e+13", "log10_rate_constant_per_s": {"rev-vdW-DF2": [4.6, 6.1, 7.2], "r²SCAN+rVV10": [2.4, 4.3, 5.7], "optB88-vdW": [4.9, 6.4, 7.5], "RPBE": [6.7, 7.8, 8.7], "range": [4.3, 3.5, 3.0], "range_without_RPBE": [2.5, 2.1, 1.8]}}, "backward": {"rev-vdW-DF2_zero_point_change_to_the_top_eV": -0.04, "rev-vdW-DF2_prefactor_over_the_top_at_300_°C_per_s": "1.5e+13", "log10_rate_constant_per_s": {"rev-vdW-DF2": [7.0, 8.1, 8.9], "r²SCAN+rVV10": [6.2, 7.4, 8.3], "optB88-vdW": [7.1, 8.2, 9.0], "RPBE": [9.6, 10.3, 10.7], "range": [3.4, 2.9, 2.4], "range_without_RPBE": [0.9, 0.8, 0.7]}}}, "in_rev-vdW-DF2": {"apart": {"Al(N(CH3)3)*": "Al to 4 Al and 2 Ti", "Al*": "Al to 4 Al and 1 Ti", "N(CH3)3*": "N to 1 Al"}, "along_the_path": {"before": {"eV_against_the_top_on_the_structures_mesh": -0.83, "parting_Al1–N6_Å": 2.06, "bonded": "Al to 4 Al and 2 Ti"}, "top": {"eV_against_the_top_on_the_structures_mesh": 0.0, "parting_Al1–N6_Å": 3.06, "bonded": "Al to 4 Al and 1 Ti"}, "after": {"eV_against_the_top_on_the_structures_mesh": -0.7, "parting_Al1–N6_Å": 4.89, "bonded": "Al to 4 Al and 1 Ti; N to 1 Al"}}, "at_the_top": {"bonds_to_the_slab_Å": {"Al1–Ti(s)": [2.64], "Al1–Al(s)": [2.77, 2.79, 2.79, 2.81]}, "own_bonds_Å": {"C2–N6": 1.46, "N6–C7": 1.46, "N6–C11": 1.46}, "bader_charge_e": -0.12, "bader_charges_e": {"Al1": -0.09, "C2": 0.32, "N6": -0.98, "C7": 0.32, "C11": 0.32}, "work_function_eV": {"clean": 4.29, "with_it": 3.77}, "d_band_centre_of_the_bonded_atoms_when_clean_eV": 1.13, "moment_of_the_cell_μB": 0.67, "largest_move_of_a_slab_atom_Å": 0.16, "wavenumbers_cm-1": "56i 35 45 63 75 111 127 196 210 264 282 297 393 411 417 808 1014 1017 1032 1076 1080 1170 1247 1250 1386 1388 1419 1423 1424 1428 1445 1451 1452 2839 2846 2854 2960 2965 2969 3005 3007 3011", "structure_Å": "Al1 0.00 0.00 1.16; C2 -2.37 -0.03 3.78; H3 -2.76 0.06 4.82; H4 -3.19 -0.34 3.12; H5 -1.59 -0.82 3.77; N6 -1.80 1.23 3.31; C7 -0.66 1.65 4.12; H8 -0.22 2.56 3.70; H9 -0.97 1.85 5.17; H10 0.10 0.86 4.12; C11 -2.83 2.27 3.30; H12 -3.22 2.46 4.33; H13 -2.41 3.21 2.92; H14 -3.67 1.98 2.65; Ti(s) -0.04 -0.03 -1.48; Al(s) -2.13 -1.42 0.00; Al(s) 2.12 -1.41 0.01; Al(s) -2.14 1.36 -0.01; Al(s) 2.13 1.36 0.02"}}, "doubts": ["Some of these results are doubtful; see the notes after them."], "notes_on_the_results": {"doubts": ["The top has a moment, but r²SCAN+rVV10 would make the whole slab a magnet. So that method ran without spin, and its energy includes rev-vdW-DF2's change with spin, of -0.01 eV.", "The top has a moment in RPBE that differs from rev-vdW-DF2's by over 2 μB, so that energy may include the slab's own magnetism."]}, "run_times": ["a search for a fragment's poses with the learned potential PET-MAD (98 atoms): 253 s on 16 vCPUs (AMD EPYC).", "a search for a step's saddles with the learned potential PET-MAD (98 atoms): 1,873 s on 16 vCPUs (AMD EPYC).", "rev-vdW-DF2 search for a saddle and its ends in our DFT code, with the learned potential PET-MAD choosing the steps, 2 runs (98 atoms): 520 to 650 s each on 16 vCPUs (AMD EPYC).", "rev-vdW-DF2 relaxation of a slab in our DFT code (84 atoms): 24 s on 16 vCPUs (AMD EPYC).", "rev-vdW-DF2 single point on a slab in our DFT code, with a search for lower electronic states, 4 runs (84 to 98 atoms): 22 to 681 s each on 16 vCPUs (AMD EPYC).", "r²SCAN+rVV10 single point on a slab in our DFT code, with a search for lower electronic states, 2 runs (84 to 98 atoms): 122 to 181 s each on 16 vCPUs (AMD EPYC).", "optB88-vdW single point on a slab in our DFT code, with a search for lower electronic states, 2 runs (84 to 98 atoms): 37 to 314 s each on 16 vCPUs (AMD EPYC).", "RPBE single point on a slab in our DFT code, with a search for lower electronic states, 2 runs (84 to 98 atoms): 27 to 325 s each on 16 vCPUs (AMD EPYC).", "searches for saddles and their ends with a learned potential, and not DFT (98 atoms): 31 s on one shared H100.", "rev-vdW-DF2 force constants of an adsorbate by finite differences in our DFT code, 3 runs (98 atoms): 356 to 427 s each on 16 vCPUs (AMD EPYC)."]}